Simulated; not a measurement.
{"formula": "KAgBiF5", "space_group": "C2/c", "property": "relaxed structure and formation energy", "method": {"name": "r²SCAN", "program": "dft", "known_error": "On oxides and halides in our tests, it missed measured formation enthalpies by 0.07 eV per atom and volumes by 1% on average. Its competing phases and elements may have used any of our builds. Put on one zero, their energies agreed within 0.13 meV per atom in nine of ten, but about one magnetic run in fifty ended in another state."}, "notes": ["A learned potential took the relaxation's first steps, and DFT finished it. No distortion of lower symmetry was looked for, except any that an order of spins or orbitals brings, so the crystal may be unstable against one.", "The values with spin–orbit coupling rest on a further run, with no atom moved. All the others leave it out. In our tests on four compounds of Pb, formation energies lay 0.12 eV per atom below measured enthalpies on average without the coupling, and 0.03 below with it.", "The hull is built from a list of measured and predicted phases of these elements, in the same method. Most of those were relaxed by a learned potential and then loosely by DFT, which in a few left the potential's cell as it was.", "In our tests the cohesive energies of 22 transition metals missed by 0.4 eV per atom on average, and a compound carries its elements' errors in proportion.", "Without spin–orbit coupling, which lowers free atoms of Tl, Pb, Bi and Po, the cohesive energy is too high.", "A label such as F1 counts that element's sites, in the structure's order.", "The formation energy is relative to bcc K, fcc Ag, rhombohedral Bi and F₂ molecules.", "Our list of phases has no other structure of this formula, so none was compared.", "r²SCAN puts Cu's and Ag's filled d levels too high, so such a compound's gap is typically 1 to 2 eV too narrow, and can close.", "With spin–orbit coupling a gap in r²SCAN is usually too narrow, so it needn't be nearer the real one than the gap without."], "values": {"formation_energy_eV_per_atom": -2.274, "energy_above_hull_meV_per_atom": 112, "cohesive_energy_eV_per_atom": 3.57, "band_gap_eV": 3.47, "gap_is_direct": false, "least_direct_gap_eV": 3.58, "density_g_per_cm3": 5.03, "volume_Å3_per_atom": 18.6, "magnetic_order": "none", "formation_energy_with_spin_orbit_eV_per_atom": -2.199, "band_gap_with_spin_orbit_eV": 3.11, "least_direct_gap_with_spin_orbit_eV": 3.21, "dimensions_of_bonding": 3, "is_polar": false, "nearest_neighbours_Å": {"Bi–F": 2.23, "Ag–F": 2.31, "K–F": 2.58}, "neighbours": {"K": "7 F at 2.58 to 3.10 Å [2 more F at 3.55 Å]", "Ag": "4 F (2 at 2.31 and 2 at 2.33 Å) [AgF₄, with angles of 80, 100, 120 and 127°]", "Bi": "6 F (2 at 2.23, 2 at 2.26 and 2 at 2.30 Å) [BiF₆ octahedron, angles 86 to 94°]", "F1": "2 Bi at 2.30 Å (124° apart) and 1 K at 2.72 Å", "F2": "1 Bi at 2.23 Å, 1 Ag at 2.33 Å and 1 K at 2.58 Å", "F3": "1 Bi at 2.26 Å, 1 Ag at 2.31 Å (Bi–F–Ag 125°) and 2 K at 2.86 and 3.10 Å"}, "shortest_distances_of_other_pairs_Å": {"K–Ag": 3.34, "K–Bi": 4.0}, "lowest_mixture_of_other_formulas": [{"formula": "KBiF4", "space_group": "Pnma", "share_of_atoms": 0.75, "formation_energy_eV_per_atom": -2.795, "structure_is_by_analogy": true}, {"formula": "AgF", "space_group": "P6_3/mmc", "share_of_atoms": 0.25, "formation_energy_eV_per_atom": -1.159, "structure_is_from": "our own calculations"}], "energy_above_that_mixture_meV_per_atom": 112}, "structure": {"cell": {"a": 6.905, "b": 10.811, "c": 8.114, "beta": 100.68}, "sites": [["K", "4e", 0, 0.3526, 0.25], ["Ag", "4e", 0, 0.6612, 0.25], ["Bi", "4a", 0, 0, 0], ["F", "4e", 0, 0.1008, 0.25], ["F", "8f", 0.1312, 0.1736, 0.6215], ["F", "8f", 0.1856, 0.4339, 0.9814]], "relaxed_in": "r²SCAN", "before_relaxation": {"source": "a calculated one from the Alexandria database", "space_group": "C2/c", "cell": {"a": 7.095, "b": 11.124, "c": 8.326, "beta": 103.02}, "sites": [["K", "4e", 0, 0.3494, 0.25], ["Ag", "4e", 0, 0.669, 0.25], ["Bi", "4a", 0, 0, 0], ["F", "4e", 0, 0.0929, 0.25], ["F", "8f", 0.1289, 0.1728, 0.6176], ["F", "8f", 0.1893, 0.4362, 0.9729]]}}, "notes_on_the_results": {"notes": ["Through its 4 F, Ag shares corners with 4 Bi. Through its 6 F, Bi shares corners with 4 Ag and 2 Bi (Bi–F–Bi 124°). That count leaves out K.", "The AgF in the mixture lies 20 meV per atom below a measured form, which is in space group Fm-3m (COD 9008598).", "No moments survive from a start with parallel spins.", "The band gap is indirect, from the zone-boundary point k = (0, 1, 0) to the zone-boundary point k = (0.5, 0.5, 0). The least direct gap lies at the zone-boundary point k = (0.5, 0.5, 0). Here k is in the reciprocal axes of the conventional cell."]}, "run_times": {"relaxation_and_ground_state": ["The learned potential PET-MAD, first guess at the structure, which DFT may not use (16 atoms): 20 s on 4 vCPUs (AMD EPYC).", "r²SCAN single point, 2 runs (16 atoms): 10 s (3×3×3 k-mesh) and 22 s (30 k-points, spin-polarised) on 4 vCPUs (Intel Xeon).", "r²SCAN single point (16 atoms, 144 k-points): 10 s on 16 vCPUs (Intel Xeon).", "r²SCAN relaxation (16 atoms, 30 k-points, 6 steps): 6 s on 16 vCPUs (Intel Xeon).", "r²SCAN single point with band energies (16 atoms, 30 k-points, bands at 83 k-points): 14 s on 16 vCPUs (Intel Xeon).", "r²SCAN single point with band energies (16 atoms, 30 k-points, bands at 28 k-points): 16 s on 4 vCPUs (Intel Xeon).", "r²SCAN+SOC single point with band energies, 2 runs (16 atoms, 3×3×3 k-mesh): 15 s (with a search for the band edges over many further k-points) and 17 s (bands at 12 k-points) on 16 vCPUs (Intel Xeon).", "Together these used 21 vCPU-minutes."]}}